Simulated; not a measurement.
{"formula": "Ba2PdAmO6", "space_group": "Fm-3m", "property": "relaxed structure and formation energy", "method": {"name": "r²SCAN", "program": "dft", "known_error": "On compounds of Pa to Cm in our tests, with or without rVV10, it missed over 50 measured formation enthalpies by 0.07 to 0.08 eV per atom and 147 volumes by 2.2% on average."}, "notes": ["DFT took every step of the relaxation. No distortion of lower symmetry was looked for, except any that an order of spins or orbitals brings, so the crystal may be unstable against one.", "The values with spin–orbit coupling rest on a further run, with no atom moved and the spins started along c. All the others leave it out. With Pa to Cm we haven't tested the coupling's effect on the formation energy against measurement, and it can differ much between functionals and between programs.", "The hull is built from a list of measured and predicted phases of these elements, in the same method. Most of those were relaxed by a learned potential and then loosely by DFT, which in a few left the potential's cell as it was.", "In our tests the cohesive energies of 22 transition metals missed by 0.4 eV per atom on average, and a compound carries its elements' errors in proportion.", "In our tests the cohesive energies of Th to Cm missed by up to 1 eV per atom.", "The density takes Am's mass number as 243.", "The states at the Fermi level are averaged over about 0.1 eV.", "Our list of phases has no other structure of this formula, so none was compared.", "Nearly all the compounds of Am from which the hull is built are copies of like elements' compounds, so a missing competing phase is likelier than usual.", "A partly filled 5f shell has several states in r²SCAN, and a calculation can end in one that is up to 0.1 eV per atom above the lowest, with another gap and another ranking of the magnetic orders. In our tests against measurement, r²SCAN bound trivalent americium too weakly, by about 0.8 eV for each Am atom, and tetravalent by 0.4. So it can make americium divalent where it really isn't.", "The moments on americium are the spins alone, without the orbital moment. In trivalent americium, the usual kind, the orbital moment cancels the spin, so americium may really have no moment.", "Americium has no stable isotope, so this crystal is radioactive.", "Without a U, r²SCAN can turn an insulating oxide or halide with moments into a metal.", "r²SCAN can give a metal moments that are too large, or that the real one lacks, and can choose the wrong order."], "structure": {"cell": {"a": 8.366}, "sites": [["Ba", "8c", 0.25, 0.25, 0.25], ["Pd", "4a", 0, 0, 0], ["Am", "4b", 0.5, 0.5, 0.5], ["O", "24e", 0.2426, 0, 0]], "relaxed_in": "r²SCAN", "before_relaxation": {"source": "a guess, made by putting other elements into another crystal's structure, with its cell estimated from like compounds, by learned potentials and a fit to DFT's volumes", "space_group": "Fm-3m", "cell": {"a": 8.363}, "sites": [["Ba", "8c", 0.25, 0.25, 0.25], ["Pd", "4a", 0, 0, 0], ["Am", "4b", 0.5, 0.5, 0.5], ["O", "24e", 0.2384, 0, 0]]}}, "values": {"formation_energy_eV_per_atom": -2.369, "energy_above_hull_meV_per_atom": 3, "cohesive_energy_eV_per_atom": 5.12, "band_gap_eV": 0.0, "states_at_fermi_level_per_eV_per_atom": 0.29, "unenhanced_sommerfeld_coefficient_mJ_per_K2_per_mol_of_atoms": 0.68, "density_g_per_cm3": 8.17, "volume_Å3_per_atom": 14.64, "magnetic_order": "ferromagnetic", "kind_of_order_is_decided_in_this_method": true, "net_moment_μB_per_formula_unit": 5.0, "formation_energy_with_spin_orbit_eV_per_atom": -2.425, "band_gap_with_spin_orbit_eV": 0.0, "states_at_fermi_level_with_spin_orbit_per_eV_per_atom": 0.27, "dimensions_of_bonding": 3, "is_polar": false, "nearest_neighbours_Å": {"Pd–O": 2.03, "Am–O": 2.15, "Ba–O": 2.96}, "neighbours": {"Ba": "12 O at 2.96 Å [BaO₁₂ cuboctahedron]", "Pd": "6 O at 2.03 Å [PdO₆ octahedron]", "Am": "6 O at 2.15 Å [AmO₆ octahedron]", "O": "1 Pd at 2.03 Å, 1 Am at 2.15 Å and 4 Ba at 2.96 Å"}, "shortest_distances_of_other_pairs_Å": {"Ba–Pd": 3.62, "Ba–Am": 3.62}, "lowest_mixture_of_other_formulas": [{"formula": "BaAmO3", "space_group": "R-3c", "share_of_atoms": 0.5, "formation_energy_eV_per_atom": -3.08, "structure_is_by_analogy": true}, {"formula": "BaPdO3", "space_group": "P6_3cm", "share_of_atoms": 0.5, "formation_energy_eV_per_atom": -1.664, "structure_is_by_analogy": true}], "energy_above_that_mixture_meV_per_atom": 3}, "notes_on_the_results": {"notes": ["Through its 12 O, Ba shares faces with 6 Ba, 4 Pd and 4 Am, and corners with 12 Ba. Through its 6 O, Pd shares faces with 8 Ba, and corners with 6 Am. Through its 6 O, Am shares faces with 8 Ba, and corners with 6 Pd.", "The formation energy is relative to bcc Ba, fcc Pd (ferromagnetic in r²SCAN, unlike the real metal; the moments lower that metal by about 10 meV per Pd atom), distorted double hcp Am (antiferromagnetic in r²SCAN, unlike the real metal) and O₂ molecules.", "The relaxed crystal is itself among the listed phases, one built by analogy with a form of Ba₂CePdO₆.", "Its electrons could fill whole bands, but these overlap the next by at least 1.02 eV. r²SCAN puts the filled 5f levels of americium too high and the empty ones too low, which can close a gap, and then makes its magnetic order unreliable."]}, "run_times": {"relaxation_and_ground_state": ["r²SCAN single point, 10 runs (spin-polarised): from 10 s (10 atoms, 4×4×4 k-mesh) to 38 s (20 atoms, 108 k-points, light settings) on 4 vCPUs (Intel Xeon), summing to 3.4 min.", "r²SCAN single point, 4 runs (spin-polarised): from 21 s (20 atoms, 108 k-points, light settings) to 2.2 min (40 atoms, 100 k-points) on 16 vCPUs (Intel Xeon), summing to 4.8 min.", "r²SCAN relaxation, 4 runs (spin-polarised): from 34 s (10 atoms, 7×7×7 k-mesh, 6 steps) to 6.5 min (20 atoms, 294 k-points, 6 steps) on 16 vCPUs (Intel Xeon), summing to 13 min.", "r²SCAN single point with band energies (10 atoms, 9×9×9 k-mesh, bands at 68 k-points, spin-polarised): 19 s on 16 vCPUs (Intel Xeon).", "r²SCAN single point with band energies, 2 runs (10 atoms, 9×9×9 k-mesh, spin-polarised): 35 s (bands at 6 k-points) and 37 s (bands at 11 k-points) on 4 vCPUs (Intel Xeon).", "r²SCAN single point with density of states (10 atoms, 5×5×5 k-mesh, 10×10×10 k-mesh for the density of states, spin-polarised): 29 s on 4 vCPUs (Intel Xeon).", "r²SCAN+SOC single point with density of states (10 atoms, 5×5×5 k-mesh, 10×10×10 k-mesh for the density of states): 67 s on 16 vCPUs (Intel Xeon).", "Together these used 5.4 vCPU-hours."]}}